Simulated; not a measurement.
{"formula": "Mg2Sn2AsP3", "space_group": "C2", "property": "lattice thermal conductivity", "of": {"temperature_K": 600}, "method": {"name": "the phonons' Boltzmann equation with three-phonon, four-phonon and isotope scattering, and wave-like tunnelling between branches, on forces from r²SCAN+rVV10", "program": "The DFT code, phono3py 4.13 and FourPhonon 1.3, with our own scripts for the force constants", "known_error": "In our test of r²SCAN near 300 K on 44 crystals that are bonded in three dimensions, it lay typically 13% above single crystals' measured values and 50% above polycrystals', and one in ten was off by a factor of 2."}, "notes": ["As and P are ordered here on sites with like surroundings, over which a real sample may mix them at random. The conductivity is the ordered model's. Scattering by disorder is left out, so the disordered alloy's may be several times lower, above all where it mixes unlike masses.", "The conductivity is a mean over directions, for the perfect lattice as it is at 0 K, whether or not that survives to this temperature.", "The force constants were fitted to the forces in 178 randomly displaced supercells, with Born charges found by perturbation theory with r²SCAN.", "The strongest bonds set the cubic forces' share, which says little of a loosely held atom.", "The carriers' medians are weighted by the heat that each mode carries, and that of the free path needn't be the product of the other two. These medians follow whichever modes still carry the heat, so more scattering can raise them.", "Branches are counted from the lowest at each wavevector.", "The phonons' mesh has 1,430 wavevectors, and a listed mode's share of the heat is that of all its equivalent wavevectors together. The modes nearest Γ also stand for the longer waves that the mesh misses, so their shares, and those of the lowest frequencies, depend on the mesh.", "Tunnelling between branches is in the conductivity, and is left out of the shares of the heat and of the medians.", "The grains' walls are taken to scatter every phonon. The values by axis within one grain have the bulk crystal's tunnelling.", "An element's sites are numbered in the order in which the structure lists them.", "Wavevectors q are in the reciprocal axes of the conventional cell.", "The values leave out spin–orbit coupling.", "The remaining notes are on the crystal's structure and ground state.", "The gap in r²SCAN+rVV10 is typically 20 to 30% too narrow, by our tests."], "structure": {"cell": {"a": 12.981, "b": 5.911, "c": 5.949, "beta": 117.08}, "sites": [["Mg", "4c", 0.129, 0, 0.871], ["Sn", "4c", 0.1257, 0.4899, 0.3791], ["As", "2a", 0, 0.7481, 0], ["P", "2b", 0, 0.2456, 0.5], ["P", "4c", 0.2496, 0.2421, 0.2555]], "relaxed_in": "r²SCAN+rVV10", "starting_structure": "a calculated one from the Open Quantum Materials Database"}, "values": {"conductivity_W_per_m_K": 6.4, "conductivity_by_axis_W_per_m_K": {"a": 7.0, "b": 5.8, "c": 6.3}, "principal_conductivities_W_per_m_K": [5.8, 6.3, 7.2], "isotopically_pure_conductivity_W_per_m_K": 6.5, "conductivity_in_100_nm_grains_W_per_m_K": 3.3, "conductivity_by_axis_within_one_100_nm_grain_W_per_m_K": {"a": 3.5, "b": 3.1, "c": 3.2}, "frequency_below_which_heat_is_carried_in_100_nm_grains_cm-1": {"50%": 54, "90%": 143}, "percent_of_heat_by_the_lowest_three_branches_in_100_nm_grains": 72, "lattice_thermal_diffusivity_mm2_per_s": 4.1, "isochoric_heat_capacity_MJ_per_m3_K": 1.58, "heat_carriers": {"median_free_path_nm": 99, "median_speed_km_per_s": 2.6, "median_lifetime_ps": 34, "percent_of_heat_capacity_that_carries_half_the_heat": 0.71}, "frequency_below_which_heat_is_carried_cm-1": {"50%": 41, "90%": 95}, "percent_of_heat_by_frequency_cm-1": {"0 to 20": 16, "20 to 40": 32, "40 to 60": 30, "60 to 80": 8, "80 to 100": 4, "100 to 120": 2, "120 to 140": 1, "140 to 160": 2, "over 160": 4}, "percent_of_heat_by_branch": {"1": 31, "2": 34, "3": 21, "4": 3, "5": 2, "6": 2, "7 to 24": 9}, "modes_that_carry_the_most_heat": [{"branch": 2, "at": "q = (0, 1/13, 1/11)", "equivalent_wavevectors": 4, "frequency_cm-1": 20, "speed_km_per_s": 3.4, "lifetime_ps": 120, "percent_of_heat": 1.9}, {"branch": 1, "at": "q = (1/5, 0, 0)", "equivalent_wavevectors": 2, "frequency_cm-1": 18, "speed_km_per_s": 3.1, "lifetime_ps": 200, "percent_of_heat": 1.7}, {"branch": 3, "at": "q = (0, 0, 1/11)", "equivalent_wavevectors": 2, "frequency_cm-1": 29, "speed_km_per_s": 5.0, "lifetime_ps": 78, "percent_of_heat": 1.7}, {"branch": 2, "at": "q = (0, 1/13, 0)", "equivalent_wavevectors": 2, "frequency_cm-1": 15, "speed_km_per_s": 3.0, "lifetime_ps": 270, "percent_of_heat": 1.6}, {"branch": 3, "at": "q = (1/5, 0, −1/11)", "equivalent_wavevectors": 2, "frequency_cm-1": 32, "speed_km_per_s": 5.2, "lifetime_ps": 68, "percent_of_heat": 1.6}, {"branch": 3, "at": "q = (1/5, 1/13, 0)", "equivalent_wavevectors": 4, "frequency_cm-1": 38, "speed_km_per_s": 4.9, "lifetime_ps": 46, "percent_of_heat": 1.6}, {"branch": 1, "at": "q = (0, 0, 1/11)", "equivalent_wavevectors": 2, "frequency_cm-1": 14, "speed_km_per_s": 3.2, "lifetime_ps": 170, "percent_of_heat": 1.6}, {"branch": 1, "at": "q = (0, 1/13, 0)", "equivalent_wavevectors": 2, "frequency_cm-1": 11, "speed_km_per_s": 3.1, "lifetime_ps": 240, "percent_of_heat": 1.5}], "heat_capacity_weighted_anharmonic_linewidth_percent_of_frequency": 1.9, "cubic_forces_at_classical_thermal_displacements_percent_of_harmonic": 26, "four_phonon_percent_of_heat_carrying_phonons_scattering": 15, "tunnelling_percent_of_conductivity": 2}, "ground_state": {"method": "r²SCAN+rVV10", "program": "dft", "energy_above_hull_meV_per_atom": 2, "magnetic_order": "none"}, "notes_on_the_results": {"notes": ["The direction of the lowest principal value lies along b.", "The conductivity would be 18% higher without four-phonon scattering, and unchanged in the relaxation-time approximation.", "Our own correction for the longest sound waves, which phono3py's mesh samples poorly, gives 13% of the conductivity.", "Tunnelling isn't calculated again for the mean values without four-phonon scattering, with one isotope of each element and in grains, but is held at 0.12 W/(m K).", "By the fitted force constants, the lowest optical mode at Γ is 81 cm⁻¹, with 55% of its kinetic energy on Sn, 18% on As, 15% on P (12% on P2) and 12% on Mg; and the lowest mode of the waves that double the cell, at q = (1, 0, 1/2), is 53 cm⁻¹, with 61% of its kinetic energy on Sn and 25% on As.", "A separate calculation of its harmonic spectrum, by frozen waves, found no imaginary mode at its own wavevectors."]}, "run_times": {"this_property": ["Drawing of randomly displaced supercells: 2 s on 4 vCPUs (AMD EPYC).", "r²SCAN+rVV10 single point, 153 runs: from 7 s (24 atoms, 12 k-points) to 84 s (40 atoms, 2×2×2 k-mesh) on 4 vCPUs, summing to 59 min.", "r²SCAN+rVV10 single point, 2 runs: 3 s (24 atoms, 32 k-points) and 3 s (40 atoms, 9 k-points) on one H100 GPU.", "r²SCAN+rVV10 single point, 27 runs: from 5 s (32 atoms, 9 k-points) to 14 s (32 atoms, 12 k-points) on 16 vCPUs, summing to 3.8 min.", "r²SCAN DFPT permittivity and Born charges with their ground state (8 atoms, 75 k-points, 7×7×7 k-mesh for the density and further k-points of its own for the field's response): 63 s on 16 vCPUs (AMD EPYC).", "phono3py and FourPhonon, phonon Boltzmann transport with three-phonon scattering and randomly sampled four-phonon processes, after a fit of force constants to given forces (8 atoms, 1,430 three-phonon q-points): 6.5 min on 16 vCPUs (AMD EPYC).", "Together these used 7.0 vCPU-hours and 6 s of an H100."]}}